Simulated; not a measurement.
{"formula": "CaCr2O7", "space_group": "P2_1", "property": "spin–orbit splittings at the band edges", "method": {"name": "r²SCAN with spin–orbit coupling", "program": "dft", "known_error": "In our tests on 11 semiconductors with no atom heavier than tellurium, r²SCAN's split-off energies were typically 5% under the measured ones (in Carrier and Wei, arXiv:cond-mat/0403409), while its gaps are usually too narrow, and its spin splittings have had only one test against measurement (Sakano et al., arXiv:1205.3005)."}, "notes": ["The bands, and so the gap, were made self-consistent with spin–orbit coupling, with no atom moved.", "Coordinates of k are in the reciprocal axes of the conventional cell.", "The remaining notes are on the crystal's structure and ground state.", "In a chromate or an alkali metal's vanadate, the gap in r²SCAN can be too wide, as four were by 15 to 23% in our tests."], "caution": "The crystal's structure or ground state is in some doubt; see the notes after the results.", "values": {"r²SCAN_gap_without_the_coupling_eV": 2.54, "r²SCAN_gap_with_the_coupling_eV": 2.53, "valence_top_at": "Γ", "conduction_bottom_at": "near k = (0.25, 0.04, 0.04)", "valence_spin_splitting_meV": 0, "valence_spin_splitting_coefficient_α_eV_Å": "under 0.05", "conduction_spin_splitting_meV": 7}, "structure": {"cell": {"a": 7.214, "b": 7.249, "c": 6.744, "beta": 104.86}, "sites": [["Ca", "2a", 0.0325, 0, 0.1294], ["Cr", "2a", 0.0872, 0.502, 0.3526], ["Cr", "2a", 0.4291, 0.587, 0.7512], ["O", "2a", 0.0364, 0.6785, 0.1978], ["O", "2a", 0.0466, 0.9976, 0.492], ["O", "2a", 0.2919, 0.5148, 0.8904], ["O", "2a", 0.052, 0.3227, 0.2019], ["O", "2a", 0.32, 0.51, 0.4936], ["O", "2a", 0.435, 0.8035, 0.7506], ["O", "2a", 0.3572, 1.0007, 0.1752]], "relaxed_in": "r²SCAN", "starting_structure": "a calculated one from the Materials Project"}, "ground_state": {"method": "r²SCAN", "program": "dft", "energy_above_hull_meV_per_atom": 41, "magnetic_order": "none"}, "notes_on_the_results": {"notes": ["Without the coupling, neither edge is a threefold level that lies clear of the other bands, so no split-off energy is given.", "Spins at the valence edge: the band's two branches lie within 1 meV of each other. Near Γ they have no splitting that is linear in k, or one with a coefficient under 0.05 eV Å.", "Spins at the conduction edge: the band's two branches lie 7.5 meV apart. The edge is a valley away from the k-points at which time reversal makes them meet, so it has no linear coefficient.", "The remaining notes are on the crystal's structure and ground state.", "The crystal's relaxation moved far from the starting structure."]}, "run_times": {"this_property": ["r²SCAN+SOC single point with band energies (20 atoms, 30 k-points, with a search for the band edges over many further k-points): 2.2 min on 16 vCPUs (Intel Xeon)."]}}